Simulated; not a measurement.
{"reaction": "WBr5 + NH3 → WBr4(NH2) + HBr", "what": "Exchange of Br in tungsten pentabromide with NH3, in the gas", "ligands": {"NH2": "amido"}, "about": "Each species is calculated as one uncharged molecule in vacuum, in its lowest form found, whatever its form in a real solid, liquid or vapour. Molecules are chosen to fill series, and some have never been made.", "series": ["Exchange of Br in MBr5 with NH3, in the gas", "Exchange of X in WX5 with NH3, in the gas", "Exchange of Br in WBr5 with a co-reactant, in the gas"], "method": {"program": "The DFT code, in Gaussian basis sets, with all electrons and scalar relativity (X2C).", "structures": "Shapes, conformers and spins were searched with the learned potential OrbMol-v2. The lowest few of each spin were then relaxed in PBE0-D3(BJ), which also gave the harmonic vibrations. That used x2c-TZVPPall on C and H, and the energies' basis on other atoms.", "energies": "Single points on those structures, each with a search for lower electronic states, in x2c-TZVPPall (quadruple zeta from K on) with added diffuse functions, and with no counterpoise correction. Open shells are unrestricted, and so is a singlet where that lowers it. Each species has the spin that is lowest in ωB97M-V, which is the main method. ωB97M(2) is a double hybrid. Its second-order term can fail badly for a partly filled d shell, above all in the first row.", "CCSD(T)": "On restricted Hartree–Fock orbitals, in x2c-TZVPPall, plus MP2's change on going to x2c-QZVPPall with added diffuse functions. Hf to Hg instead have cc-pwCVTZ-PP and cc-pwCVQZ-PP, with core potentials. The valence is correlated, with any shells just under it, and the rest is frozen. It isn't extrapolated to a complete basis.", "thermal_terms": "An ideal gas at 1 bar, of rigid rotors with PBE0-D3(BJ)'s unscaled harmonic vibrations. The entropy of modes under about 100 cm⁻¹ is damped by Grimme's formula. Only one conformer counts, so entropies and free energies of floppy molecules are rough. All the methods share these terms, and the spin–orbit shift.", "charges_and_bond_orders": "Intrinsic charges and spin populations come from the DFT code's own form of intrinsic atomic orbitals, and bond orders are Wiberg–Mayer indices in similar orbitals.", "spin_orbit_coupling": "Its shift is that of self-consistent two-component PBE0, in a triple-zeta basis with spin–orbit core potentials on heavy atoms. A light degenerate radical has its first-order lowering instead, and a free F, Cl or Br atom has its hydride's shift plus that lowering (an atom's from the DFT code's built-in PBE atom)."}, "check_against_measurements": "This reaction counts as unchecked, as the check had too few cases like it. On 30 measured exchange enthalpies (nearly all the mean, per ligand, of replacing all of a centre's halides, methyls or hydrides with HF or water), ωB97M-V is off by a mean of 5 kJ/mol (11%), and passes the marks that were set beforehand.", "check_of_the_search": "Of 139 random reactions that were searched again, with 2.5 times the effort and other random starts, 0 of 263 species and 2 of 32 saddles came out over 4 kJ/mol lower. The largest fall in a barrier was 41 kJ/mol (13%). The reaction enthalpies moved by a mean of 0.1 kJ/mol (0.04%). That leaves out 1 whose repeat hadn't ended.", "doubts": ["Some of these results are doubtful; see the notes after them."], "products_less_reactants": {"enthalpy_at_298_K_kJ_per_mol": {"ωB97M-V": -14.5, "PBE0-D3(BJ)": -5.5, "r²SCAN-D4": -7.3, "ωB97M(2)": -4.6, "CCSD(T)": -10.7}, "agreement": "The 5 values agree on its sign. They span 10 kJ/mol, or 68% of ωB97M-V's.", "its_parts_kJ_per_mol": {"ωB97M-V electronic energy": -11.6, "spin–orbit shift": 6.0, "PBE0-D3(BJ) zero-point energy": -6.7, "heating to 298 K": -2.1}, "PBE0-D3(BJ)_entropy_at_298_K_J_per_mol_K": 1, "ωB97M-V_Gibbs_energy_at_1_bar_kJ_per_mol": {"298 K": -15, "500 K": -16, "700 K": -18}, "D3(BJ)_dispersion's_part_of_PBE0's_value_kJ_per_mol": 2.0}, "barrier": {"path": "One step, in the reactant's spin, in which one molecule of the co-reactant binds to the centre, and passes a hydrogen to the leaving ligand's donor atom. No other mechanism was searched, and one may be faster. Any complex of the two reactants isn't calculated here. Where a Lewis acid meets a base such as NH3 or H2O, the barrier from their complex can be higher by 100 kJ/mol or more.", "search": "It's the lowest found in 16 tries with the learned potential OrbMol-v2, refined in PBE0-D3(BJ). It was followed downhill to both sides in PBE0-D3(BJ) too.", "check_against_measurements": "This kind of step is unchecked, as the check had no such case. A check on 9 measured activation energies (of β-hydride elimination from alkyls of B, Al and Ga, and of the decay of SiH4, Si2H6 and GeH4) missed its marks, as only 5 gave a saddle in PBE0. With ωB97M-V added for such saddles, 9 of the same cases give one, and ωB97M-V is off by a mean of 10 kJ/mol (6.3%), and most on Si2H6, whose saddle lies under its products. Its changes between like molecules are 83% off, and too few are clear for a verdict.", "from_the_separate_reactants_to_the_saddle_without_tunnelling": {"enthalpy_at_298_K_kJ_per_mol": {"ωB97M-V": 27.6, "PBE0-D3(BJ)": 19.1, "r²SCAN-D4": 15.6, "ωB97M(2)": 31.5, "CCSD(T)": 27.6}, "agreement": "The 5 values agree on its sign. They span 16 kJ/mol, or 58% of ωB97M-V's.", "its_parts_kJ_per_mol": {"ωB97M-V electronic energy": 33.4, "spin–orbit shift": 5.6, "PBE0-D3(BJ) zero-point energy": -6.0, "heating to 298 K": -5.4}, "PBE0-D3(BJ)_entropy_at_298_K_J_per_mol_K": -147, "ωB97M-V_Gibbs_energy_at_1_bar_kJ_per_mol": {"298 K": 71, "500 K": 102, "700 K": 133}, "D3(BJ)_dispersion's_part_of_PBE0's_value_kJ_per_mol": -13.5}, "saddle_in_PBE0-D3(BJ)": {"imaginary_wavenumber_cm⁻¹": 551, "breaking": [{"bond": "N–H", "length_Å": 1.448, "order": 0.3}, {"bond": "W–Br", "length_Å": 3.414, "order": 0.14}], "forming": [{"bond": "Br–H", "length_Å": 1.577, "order": 0.62}, {"bond": "W–N", "length_Å": 2.006, "order": 0.81}], "moving_hydrogen's_intrinsic_charge_e": 0.2, "centre's_intrinsic_charge_e": 1.16, "atoms_Å": "W 0.000 0.000 0.000; Br -1.314 0.687 -1.848; Br -0.250 2.054 1.310; Br -3.146 -0.906 0.966; Br 2.268 0.547 -0.473; Br 0.370 -2.300 -0.756; N -0.263 -0.883 1.782; H -1.691 -0.985 1.567; H 0.024 -1.844 1.911; H -0.192 -0.335 2.628"}}, "rates": {"method": "Transition-state theory for this one path, with no tunnelling or recrossing, for a free precursor molecule in 100 Pa of the co-reactant. It's capped where the step or its reverse would outrun the collisions of hard spheres 5 Å across. Where the two bind by over about 90 kJ/mol, most of the precursor can be held as their complex, and reacts more slowly than this. It's the forward rate alone, in the high-pressure limit, so a small molecule at a reactor's pressure can be far slower, and a surface far faster. The rates aren't checked against measurements, and an error of 10 kJ/mol changes one 8-fold at 300 °C. The methods share their entropies, whose error can be tenfold too, and isn't in the spread.", "200 °C": {"log10_of_the_rate_per_s": {"ωB97M-V": -0.9, "PBE0-D3(BJ)": 0.1, "r²SCAN-D4": 0.5, "ωB97M(2)": -1.3, "CCSD(T)": -0.9}, "spread_across_methods_in_powers_of_ten": 1.8, "in_ωB97M-V": {"set_by": "the saddle", "ΔH_kJ_per_mol": 28, "log10_of_the_prefactor_of_exp(−ΔH/RT)_per_s": 2.2}}, "300 °C": {"log10_of_the_rate_per_s": {"ωB97M-V": -0.3, "PBE0-D3(BJ)": 0.5, "r²SCAN-D4": 0.8, "ωB97M(2)": -0.6, "CCSD(T)": -0.3}, "spread_across_methods_in_powers_of_ten": 1.5, "in_ωB97M-V": {"set_by": "the saddle", "ΔH_kJ_per_mol": 29, "log10_of_the_prefactor_of_exp(−ΔH/RT)_per_s": 2.3}}, "400 °C": {"log10_of_the_rate_per_s": {"ωB97M-V": 0.1, "PBE0-D3(BJ)": 0.8, "r²SCAN-D4": 1.1, "ωB97M(2)": -0.2, "CCSD(T)": 0.1}, "spread_across_methods_in_powers_of_ten": 1.2, "in_ωB97M-V": {"set_by": "the saddle", "ΔH_kJ_per_mol": 30, "log10_of_the_prefactor_of_exp(−ΔH/RT)_per_s": 2.5}}}, "species": [{"species": "WBr5", "name": "tungsten pentabromide", "formula": "Br5W", "spin": "doublet", "⟨S²⟩_in_ωB97M-V": 0.757, "starts_relaxed": {"by the learned potential": 16, "by DFT, until clearly higher": 6}, "in_PBE0-D3(BJ)": {"bonds_to_the_centre": [{"ligand": "Br", "count": 1, "distances_Å": {"W–Br": 2.366}, "bond_order": 1.11, "relaxed_force_constant_N_per_m": 199, "ligand's_intrinsic_charge_e": -0.13}, {"ligand": "Br", "count": 2, "distances_Å": {"W–Br": 2.452}, "bond_order": 0.91, "relaxed_force_constant_N_per_m": 181, "ligand's_intrinsic_charge_e": -0.28}, {"ligand": "Br", "count": 2, "distances_Å": {"W–Br": 2.388}, "bond_order": 1.06, "relaxed_force_constant_N_per_m": 209, "ligand's_intrinsic_charge_e": -0.17}], "angles_degrees": {"Br–W–Br": [89, 92, 118, 121, 175]}, "centre's_charge_e": {"intrinsic": 1.03, "Bader": 1.96}, "centre's_intrinsic_spin_population": 0.89, "dipole_moment_D": 0.82, "highest_filled_level_eV": -6.82, "orbital_gap_eV": 2.2, "zero_point_energy_kJ_per_mol": 11.2, "entropy_at_298_K_J_per_mol_K": 453, "strongest_harmonic_infrared_bands_[cm⁻¹,km/mol]": [[116, 2], [254, 92], [276, 72], [290, 49]], "atoms_Å": "W 0.000 0.000 0.000; Br -1.453 -1.838 0.332; Br -1.418 1.487 1.338; Br 1.536 -1.338 -1.366; Br -0.294 1.471 -1.858; Br 1.795 0.425 1.517"}}, {"species": "NH3", "name": "ammonia", "formula": "H3N", "smiles": "N", "spin": "singlet"}, {"species": "WBr4(NH2)", "name": "amidotetrabromotungsten", "formula": "H2Br4NW", "spin": "doublet", "⟨S²⟩_in_ωB97M-V": 0.756, "starts_relaxed": {"by the learned potential": 24, "by DFT, until clearly higher": 6}, "in_PBE0-D3(BJ)": {"bonds_to_the_centre": [{"ligand": "Br", "count": 2, "distances_Å": {"W–Br": 2.4}, "bond_order": 1.0, "relaxed_force_constant_N_per_m": 188, "ligand's_intrinsic_charge_e": -0.22}, {"ligand": "Br", "count": 2, "distances_Å": {"W–Br": 2.464}, "bond_order": 0.86, "relaxed_force_constant_N_per_m": 171, "ligand's_intrinsic_charge_e": -0.32}, {"ligand": "NH2", "count": 1, "distances_Å": {"W–N": 1.886}, "bond_order": 1.25, "relaxed_force_constant_N_per_m": 474, "ligand's_intrinsic_charge_e": -0.1}], "angles_degrees": {"Br–W–Br": [91, 92, 128, 173], "Br–W–N": [87, 116]}, "centre's_charge_e": {"intrinsic": 1.18, "Bader": 2.12}, "centre's_intrinsic_spin_population": 0.91, "dipole_moment_D": 2.01, "highest_filled_level_eV": -6.7, "orbital_gap_eV": 2.41, "zero_point_energy_kJ_per_mol": 79.2, "entropy_at_298_K_J_per_mol_K": 447, "strongest_harmonic_infrared_bands_[cm⁻¹,km/mol]": [[253, 59], [279, 70], [619, 111], [1539, 77], [3532, 54]], "atoms_Å": "W 0.000 0.000 0.000; Br 0.787 0.746 -2.141; Br 0.971 1.971 1.115; Br -1.233 -1.868 -1.031; Br 1.096 -1.486 1.533; N -1.681 0.662 0.542; H -1.791 1.516 1.071; H -2.551 0.191 0.331"}}, {"species": "HBr", "name": "hydrogen bromide", "formula": "HBr", "smiles": "Br", "spin": "singlet"}], "notes_on_the_results": {"doubts": ["WBr5 has a degenerate ground state, whose spin–orbit lowering (about 14 kJ/mol to first order) is treated only roughly, and may be missed in part or wholly. Every method shares that error."]}, "run_times": ["search over shapes, conformers and spins, with the learned potential OrbMol-v2, 4 runs (2 to 8 atoms): 10 to 39 s each on 4 vCPUs (AMD EPYC).", "PBE0-D3(BJ) relaxations and vibrations, in the DFT code, 2 runs (6 to 8 atoms): 3,363 to 4,679 s each on 8 vCPUs (AMD EPYC).", "single points in four functionals, with PBE0's charges and bond orders, in the DFT code, 3 runs (6 to 10 atoms): 279 to 343 s each on 8 vCPUs (AMD EPYC).", "PBE0-D3(BJ) relaxations and vibrations, in the DFT code, 2 runs (2 to 4 atoms): 6 to 7 s each on 4 vCPUs (AMD EPYC).", "single points in four functionals, with PBE0's charges and bond orders, in the DFT code, 2 runs (2 to 4 atoms): 10 to 15 s each on 4 vCPUs (AMD EPYC).", "PBE0 single points without and with spin–orbit coupling, in the DFT code, 3 runs (6 to 10 atoms): 116 to 146 s each on 8 vCPUs (AMD EPYC).", "CCSD(T) in a triple-zeta basis, and MP2 in a quadruple-zeta one, in the DFT code, 2 runs (6 to 8 atoms): 100 to 120 s each on one H200.", "PBE0 single points without and with spin–orbit coupling, in the DFT code, 2 runs (2 to 4 atoms): 3 s each on 4 vCPUs (AMD EPYC).", "CCSD(T) in a triple-zeta basis, and MP2 in a quadruple-zeta one, in the DFT code, 2 runs (2 to 4 atoms): 3 s each on 4 vCPUs (AMD EPYC).", "search for the saddle point, with the learned potential OrbMol-v2 (10 atoms): 84 s on 4 vCPUs (AMD EPYC).", "PBE0-D3(BJ) saddle search and vibrations, in the DFT code (10 atoms): 2,153 s on 8 vCPUs (AMD EPYC).", "CCSD(T) in a triple-zeta basis, and MP2 in a quadruple-zeta one, in the DFT code (10 atoms): 244 s on one H100."]}